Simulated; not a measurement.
{"formula": "Sr2CrHfO6", "space_group": "I4/m", "property": "band gap and magnetic moments under pressure", "method": {"name": "r²SCAN+U (U = 1 eV on Cr), from cells of slightly less and more volume with the shape and atoms relaxed, at 0 K", "program": "dft", "known_error": "In our tests of r²SCAN on nine mostly stiff crystals without moments, the gap's dE/d ln V was on average 1.0 eV from the measured one and its dE/dP 7 meV per GPa, though a soft crystal's error per GPa can be many times that, and those tests say nothing of a magnet's slopes."}, "notes": ["The slopes leave out spin–orbit coupling, which can change them.", "The remaining notes are on the crystal's structure and ground state.", "r²SCAN+U can choose the wrong magnetic order, or give one to a crystal that really has none.", "With a U, an order of the d orbitals can distort a crystal far more than it really does."], "caution": "Some of these results are doubtful; see the notes after them.", "structure": {"cell": {"a": 5.54, "c": 8.068}, "sites": [["Sr", "4d", 0, 0.5, 0.25], ["Cr", "2a", 0, 0, 0], ["Hf", "2b", 0, 0, 0.5], ["O", "4e", 0, 0, 0.245], ["O", "8h", 0.2045, 0.2735, 0]], "relaxed_in": "r²SCAN+U (U = 1 eV on Cr)", "starting_structure": "a calculated one from the Materials Project"}, "values": {"gap_slope_with_pressure_meV_per_GPa": 2.7, "gap_slope_with_log_volume_eV": -0.48, "least_direct_gap_slope_with_log_volume_eV": -0.48, "log_moment_slope_with_log_volume": 0.45, "hydrostatic_bulk_modulus_GPa": 177}, "ground_state": {"method": "r²SCAN+U", "program": "dft", "energy_above_hull_meV_per_atom": 27, "band_gap_eV": 0.44, "band_gap_with_spin_orbit_eV": 0.42, "magnetic_order": "antiferromagnetic"}, "notes_on_the_results": {"notes": ["With 2% less and more volume (steps of 0.02 in ln V), and the shape and atoms relaxed, in the same magnetic order, the pressure changes by +3.70 and −3.39 GPa, which is a bulk modulus of 177 GPa. Each 1% of volume changes a by 0.35% and c by 0.31%.", "The r²SCAN+U gap changes by +8 meV when squeezed and by −11 meV when stretched, so dE/d ln V is −0.48 eV and dE/dP is 2.7 meV per GPa.", "The gap stays direct, so the least direct gap has nearly the same slope.", "The integral of the spin density's size, which is 0.23 μB per atom, changes by −0.86% when squeezed and by +0.93% when stretched, so d ln m/d ln V is 0.45.", "A slope of under 1 eV in the volume is within the method's error, so even its sign is unsure.", "The remaining notes are on the crystal's structure and ground state.", "The crystal's relaxation began in space group Fm-3m with 10 atoms in the primitive cell, and didn't keep that symmetry.", "Against the structure on which the magnetic orders were first compared, the lowest one's relaxation strains the crystal by up to 1.5% and shifts atoms by up to 0.20 Å.", "In our tests on oxides of tetravalent or pentavalent Cr, so narrow a gap in r²SCAN with a U was typically a quarter of HSE06's. So it may be several times too narrow, though the only one that we could set against measurement was too wide."]}, "run_times": {"this_property": ["r²SCAN+U relaxation in a fixed cell, 9 runs (20 atoms, 150 k-points, spin-polarised): from 60 s (1 step) to 2.9 min (4 steps) on 16 vCPUs (Intel Xeon), summing to 16 min.", "r²SCAN+U single point with band energies, 3 runs (20 atoms, 150 k-points, bands at 68 k-points, spin-polarised): 46 to 68 s each on 16 vCPUs (Intel Xeon), summing to 2.8 min.", "Together these used 5.1 vCPU-hours."]}}